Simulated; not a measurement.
{"series": "Core levels of bixbyite Y₂O₃(111)", "what_changes": "how the surface is ended", "about": "These values are gathered from the members' own records, and the series may have further members that aren't given here. A pair of members is compared in the methods that have both. The methods disagree on it if two put it in opposite orders, each by more than any stated margin, and it's otherwise too close to tell if one is within that margin. Signs are counted likewise. A percentage is null where the mean size is within the margin. Agreement between methods doesn't show that they're right.", "quantities": [{"quantity": "shift from the substrate's own line, of a top atom of the substrate's anion, in eV", "methods_and_checks": ["Plane-wave PAW DFT in VASP 6.6.1, as the difference of total energies with and without a core hole, corrected on a surface for the hole's periodic images. Each functional takes the same structure, which r²SCAN+rVV10 in our DFT code relaxed, mostly from a learned potential's proposal. Each element's binding energies are tied to one measured line, so the functionals' agreement on their size shows little, and it's their changes between members that test them. The runs have a frozen core, and on our test molecules r²SCAN's 2p shifts of Al, Si, P and S were on average 6 to 7% larger than all-electron PySCF's, by up to 0.6 eV, and some metals' were off by as large a share or more. A small shift whose initial- and final-state parts nearly cancel can be off by a larger one. A member with unlike atoms of an element gives the sort that its note names. Unless the quantity names an element, that atom can be of another element from one member to the next, as the one that binds comes first. Outside metals each face has its own zero, its vacuum level, so a change of binding energy between faces includes that of their potentials, and spectra wouldn't show it as it stands. Members can differ in their site and coverage, and their own records have the known errors."], "members": [{"member": "bare bixbyite Y₂O₃(111)", "note": "1s of O bonded to 3 Y; its sort is unchecked against measurements", "r²SCAN": -0.72, "HSE06": -0.74, "PBEsol": -0.7}, {"member": "fluorinated bixbyite Y₂O₃(111), with 3.1 bridging F per nm²", "note": "1s of O bonded to 3 Y; its sort is unchecked against measurements", "r²SCAN": -0.46, "HSE06": -0.47, "PBEsol": -0.47}, {"member": "fluorinated bixbyite Y₂O₃(111), with 9.3 F per nm²", "note": "1s of O bonded to 3 Y; its sort is unchecked against measurements", "r²SCAN": -0.1, "HSE06": -0.1, "PBEsol": -0.12}, {"member": "hydroxylated bixbyite Y₂O₃(111), with 3.1 bridging OH per nm²", "note": "1s of O bonded to H and 3 Y; the mean of 3 at 2.41 and 3 at 3.07 in r²SCAN; its sort is unchecked against measurements", "r²SCAN": 2.74, "HSE06": 2.78, "PBEsol": 2.51}], "agreement": {"margin": 0.1, "all methods": {"on_each_member's_sign": {"agree": 3, "disagree": 0, "too_close_to_tell": 1}, "on_each_pair's_order": {"agree": 6, "disagree": 0}}, "HSE06 against r²SCAN": {"on_each_member's_sign": {"agree": 3, "disagree": 0, "too_close_to_tell": 1}, "on_each_pair's_order": {"agree": 6, "disagree": 0}, "mean_difference": 0.0025, "mean_absolute_difference_as_percent_of_the_mean_size": 1.7, "mean_absolute_difference_in_changes_between_members_as_percent_of_their_mean_size": 1.8}, "PBEsol against r²SCAN": {"on_each_member's_sign": {"agree": 3, "disagree": 0, "too_close_to_tell": 1}, "on_each_pair's_order": {"agree": 6, "disagree": 0}, "mean_difference": -0.06, "mean_absolute_difference_as_percent_of_the_mean_size": 7.0, "mean_absolute_difference_in_changes_between_members_as_percent_of_their_mean_size": 7.1}}}, {"quantity": "shift from the substrate's own line, of a top atom of the substrate's cation, metal or semiconductor, in eV", "methods_and_checks": ["Plane-wave PAW DFT in VASP 6.6.1, as the difference of total energies with and without a core hole, corrected on a surface for the hole's periodic images. Each functional takes the same structure, which r²SCAN+rVV10 in our DFT code relaxed, mostly from a learned potential's proposal. Each element's binding energies are tied to one measured line, so the functionals' agreement on their size shows little, and it's their changes between members that test them. The runs have a frozen core, and on our test molecules r²SCAN's 2p shifts of Al, Si, P and S were on average 6 to 7% larger than all-electron PySCF's, by up to 0.6 eV, and some metals' were off by as large a share or more. A small shift whose initial- and final-state parts nearly cancel can be off by a larger one. A member with unlike atoms of an element gives the sort that its note names. Unless the quantity names an element, that atom can be of another element from one member to the next, as the one that binds comes first. Outside metals each face has its own zero, its vacuum level, so a change of binding energy between faces includes that of their potentials, and spectra wouldn't show it as it stands. Members can differ in their site and coverage, and their own records have the known errors."], "members": [{"member": "bare bixbyite Y₂O₃(111)", "note": "3d5/2 of Y bonded to 6 O; its sort is unchecked against measurements", "r²SCAN": -0.36, "HSE06": -0.37, "PBEsol": -0.33}, {"member": "fluorinated bixbyite Y₂O₃(111), with 3.1 bridging F per nm²", "note": "3d5/2 of Y bonded to 4 O and 2 F; its sort is unchecked against measurements", "r²SCAN": 0.75, "HSE06": 0.78, "PBEsol": 0.72}, {"member": "fluorinated bixbyite Y₂O₃(111), with 9.3 F per nm²", "note": "3d5/2 of Y bonded to 4 O and 2 F; its sort is unchecked against measurements", "r²SCAN": 1.22, "HSE06": 1.26, "PBEsol": 1.15}, {"member": "hydroxylated bixbyite Y₂O₃(111), with 3.1 bridging OH per nm²", "note": "3d5/2 of Y bonded to 6 O; its sort is unchecked against measurements", "r²SCAN": 0.4, "HSE06": 0.42, "PBEsol": 0.37}], "agreement": {"margin": 0.1, "all methods": {"on_each_member's_sign": {"agree": 4, "disagree": 0}, "on_each_pair's_order": {"agree": 6, "disagree": 0}}, "HSE06 against r²SCAN": {"on_each_member's_sign": {"agree": 4, "disagree": 0}, "on_each_pair's_order": {"agree": 6, "disagree": 0}, "mean_difference": 0.02, "mean_absolute_difference_as_percent_of_the_mean_size": 3.7, "mean_absolute_difference_in_changes_between_members_as_percent_of_their_mean_size": 3.1}, "PBEsol against r²SCAN": {"on_each_member's_sign": {"agree": 4, "disagree": 0}, "on_each_pair's_order": {"agree": 6, "disagree": 0}, "mean_difference": -0.025, "mean_absolute_difference_as_percent_of_the_mean_size": 5.9, "mean_absolute_difference_in_changes_between_members_as_percent_of_their_mean_size": 5.9}}}, {"quantity": "F 1s binding energy from the clean face's vacuum level, in eV", "methods_and_checks": ["Plane-wave PAW DFT in VASP 6.6.1, as the difference of total energies with and without a core hole, corrected on a surface for the hole's periodic images. Each functional takes the same structure, which r²SCAN+rVV10 in our DFT code relaxed, mostly from a learned potential's proposal. Each element's binding energies are tied to one measured line, so the functionals' agreement on their size shows little, and it's their changes between members that test them. The runs have a frozen core, and on our test molecules r²SCAN's 2p shifts of Al, Si, P and S were on average 6 to 7% larger than all-electron PySCF's, by up to 0.6 eV, and some metals' were off by as large a share or more. A small shift whose initial- and final-state parts nearly cancel can be off by a larger one. A member with unlike atoms of an element gives the sort that its note names. Unless the quantity names an element, that atom can be of another element from one member to the next, as the one that binds comes first. Outside metals each face has its own zero, its vacuum level, so a change of binding energy between faces includes that of their potentials, and spectra wouldn't show it as it stands. Members can differ in their site and coverage, and their own records have the known errors."], "members": [{"member": "fluorinated bixbyite Y₂O₃(111), with 3.1 bridging F per nm²", "note": "1s of F bonded to 2 Y; its sort is unchecked against measurements", "r²SCAN": 689.05, "HSE06": 688.96, "PBEsol": 689.06}, {"member": "fluorinated bixbyite Y₂O₃(111), with 9.3 F per nm²", "note": "1s of F bonded to 3 Y; its sort is unchecked against measurements", "r²SCAN": 689.66, "HSE06": 689.58, "PBEsol": 689.68}], "agreement": {"margin": 0.1, "all methods": {"on_each_member's_sign": {"agree": 2, "disagree": 0}, "on_each_pair's_order": {"agree": 1, "disagree": 0}}, "HSE06 against r²SCAN": {"on_each_member's_sign": {"agree": 2, "disagree": 0}, "on_each_pair's_order": {"agree": 1, "disagree": 0}, "mean_difference": -0.085, "mean_absolute_difference_as_percent_of_the_mean_size": 0.0, "mean_absolute_difference_in_changes_between_members_as_percent_of_their_mean_size": 1.6}, "PBEsol against r²SCAN": {"on_each_member's_sign": {"agree": 2, "disagree": 0}, "on_each_pair's_order": {"agree": 1, "disagree": 0}, "mean_difference": 0.015, "mean_absolute_difference_as_percent_of_the_mean_size": 0.0, "mean_absolute_difference_in_changes_between_members_as_percent_of_their_mean_size": 1.6}}}]}